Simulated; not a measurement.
{"series": "Knocking F, kicked with any ligands of its own, off Si(110), with one H on each top Si atom, along the normal, after a modification (3 in the cell, or 2.4 per nm²)", "what_changes": "the modifier, and with it the site", "about": "These values are gathered from the members' own records, and the series may have further members that aren't given here. A pair of members is compared in the methods that have both. The methods disagree on it if two put it in opposite orders, each by more than any stated margin, and it's otherwise too close to tell if one is within that margin. Signs are counted likewise. A percentage is null where the mean size is within the margin. Agreement between methods doesn't show that they're right.", "quantities": [{"quantity": "the least kick that takes it off, in eV", "methods_and_checks": ["Molecular dynamics in r²SCAN in VASP, on few k-points, with each threshold found to within 3%. Where surfaces are compared, each has one site, chosen for its few bonds to the host, and beside a foreign atom if any is. It needn't be the easiest site. A group's atoms all get the same velocity, and the threshold for a recoil of just one of them could be quite different. A sample was searched again in other functionals. Three thresholds in r²SCAN were checked against electron-beam damage. A threshold's largest part is the energy to free an atom, which was checked by 24 elements' cohesive energies, without zero-point or spin–orbit terms. In r²SCAN those are a mean of 0.36 eV (6%) off, and the differences between elements 0.51 eV (25%), of which 94% have the right sign. The three thresholds meet the marks that were set beforehand, but those differences miss theirs, of 20%, so a comparison between elemental solids is rough."], "members": [{"member": "H replaced by F: F from atom 74, with 1 bond to Si", "r²SCAN": 6.93}, {"member": "added HF: F from atom 89, with 1 bond to Si", "note": "F₃Si leaves. Its own record lists doubts.", "r²SCAN": 5.49}]}, {"quantity": "the frozen removal energy, in eV", "methods_and_checks": ["In VASP, on few k-points. The energy to take the kicked atoms far away with every atom frozen, theirs and the slab's, as single points on the r²SCAN structure. The slab and the free atoms are each neutral, and each the lowest that a few starting spins led to. The other methods start from r²SCAN's electronic states, and only rVV10 has long-range dispersion. Nothing relaxes, so it's more than a desorption energy. It can't be measured."], "members": [{"member": "H replaced by F: F from atom 74, with 1 bond to Si", "r²SCAN": 5.8, "r²SCAN+rVV10": 5.84, "PBEsol": 6.16, "RPBE": 5.56, "HSE06": 5.68}, {"member": "added HF: F from atom 89, with 1 bond to Si", "note": "Its own record lists doubts.", "r²SCAN": 6.71, "r²SCAN+rVV10": 6.75, "PBEsol": 7.01, "RPBE": 6.39, "HSE06": 6.58}], "agreement": {"margin": 0.1, "all methods": {"on_each_member's_sign": {"agree": 2, "disagree": 0}, "on_each_pair's_order": {"agree": 1, "disagree": 0}}, "r²SCAN+rVV10 against r²SCAN": {"on_each_member's_sign": {"agree": 2, "disagree": 0}, "on_each_pair's_order": {"agree": 1, "disagree": 0}, "mean_difference": 0.04, "mean_absolute_difference_as_percent_of_the_mean_size": 0.6, "mean_absolute_difference_in_changes_between_members_as_percent_of_their_mean_size": 0.0}, "PBEsol against r²SCAN": {"on_each_member's_sign": {"agree": 2, "disagree": 0}, "on_each_pair's_order": {"agree": 1, "disagree": 0}, "mean_difference": 0.33, "mean_absolute_difference_as_percent_of_the_mean_size": 5.3, "mean_absolute_difference_in_changes_between_members_as_percent_of_their_mean_size": 6.6}, "RPBE against r²SCAN": {"on_each_member's_sign": {"agree": 2, "disagree": 0}, "on_each_pair's_order": {"agree": 1, "disagree": 0}, "mean_difference": -0.28, "mean_absolute_difference_as_percent_of_the_mean_size": 4.5, "mean_absolute_difference_in_changes_between_members_as_percent_of_their_mean_size": 8.8}, "HSE06 against r²SCAN": {"on_each_member's_sign": {"agree": 2, "disagree": 0}, "on_each_pair's_order": {"agree": 1, "disagree": 0}, "mean_difference": -0.125, "mean_absolute_difference_as_percent_of_the_mean_size": 2.0, "mean_absolute_difference_in_changes_between_members_as_percent_of_their_mean_size": 1.1}}}]}